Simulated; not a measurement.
{"formula": "Li3Fe2GaO6", "space_group": "P-3m1", "property": "relaxed structure and formation energy", "method": {"name": "r²SCAN+U (U = 2.5 eV on Fe)", "program": "dft", "known_error": "On oxides and halides with a U in our tests, it missed measured formation enthalpies by 0.03 eV per atom and volumes by 1% on average. Its competing phases and elements may have used any of our builds. Put on one zero, their energies agreed within 0.13 meV per atom in nine of ten, but about one magnetic run in fifty ended in another state."}, "notes": ["A learned potential took the relaxation's first steps, and DFT finished it. No distortion of lower symmetry was looked for, except any that an order of spins or orbitals brings, so the crystal may be unstable against one.", "The hull is built from a list of measured and predicted phases of these elements, in the same method. Most of those were relaxed by a learned potential and then loosely by DFT, which in a few left the potential's cell as it was.", "The energies of the metals with a U, and of O₂, F₂ and Cl₂, each have a shift that is fitted to measured formation enthalpies.", "A label such as Li1 counts that element's sites, in the structure's order.", "The formation energy is relative to bcc Li, Fe's fitted energy, α-Ga and O₂'s fitted energy.", "Our list of phases has no other structure of this formula, so none was compared.", "In our tests on oxides, the gap in r²SCAN with a U missed measured ones by 0.5 eV on average, and was about as often too wide as too narrow.", "r²SCAN+U can choose the wrong magnetic order, or give one to a crystal that really has none."], "values": {"formation_energy_eV_per_atom": -2.031, "energy_above_hull_meV_per_atom": 32, "band_gap_eV": 1.81, "gap_is_direct": false, "least_direct_gap_eV": 2.01, "density_g_per_cm3": 4.57, "volume_Å3_per_atom": 9.03, "magnetic_order": "antiferromagnetic", "kind_of_order_is_decided_in_this_method": true, "net_moment_μB_per_formula_unit": 0.0, "dimensions_of_bonding": 3, "is_polar": false, "nearest_neighbours_Å": {"Ga–O": 2.01, "Fe–O": 2.03, "Li–O": 2.14}, "neighbours": {"Li1 and Li2": "6 O at 2.14 to 2.15 Å [LiO₆ octahedron, angles 86 to 94°]", "Fe": "6 O at 2.03 Å [FeO₆ octahedron]", "Ga": "6 O at 2.01 Å [GaO₆ octahedron, angles 86 to 94°]", "O1 and O2": "3 Fe at 2.03 Å and 3 Li at 2.14 Å", "O3": "3 Ga at 2.01 Å and 3 Li at 2.15 Å"}, "shortest_distances_of_other_pairs_Å": {"Li–Ga": 2.93, "Li–Li": 2.94, "Fe–Fe": 2.94, "Ga–Ga": 2.94, "Li–Fe": 2.96}, "lowest_mixture_of_other_formulas": [{"formula": "LiFeO2", "space_group": "I4_1/amd", "share_of_atoms": 0.667, "formation_energy_eV_per_atom": -1.949, "structure_is_from": "the Materials Project"}, {"formula": "LiGaO2", "space_group": "Pna2_1", "share_of_atoms": 0.333, "formation_energy_eV_per_atom": -2.291, "structure_is_from": "the Materials Project"}], "energy_above_that_mixture_meV_per_atom": 32}, "structure": {"cell": {"a": 2.939, "c": 14.483}, "sites": [["Li", "1a", 0, 0, 0], ["Li", "2d", "1/3", "2/3", 0.3347], ["Fe", "2d", "1/3", "2/3", 0.8326], ["Ga", "1b", 0, 0, 0.5], ["O", "2c", 0, 0, 0.2449], ["O", "2d", "1/3", "2/3", 0.09], ["O", "2d", "1/3", "2/3", 0.5738]], "relaxed_in": "r²SCAN+U (U = 2.5 eV on Fe)", "before_relaxation": {"source": "a calculated one, made by putting other elements into a structure from the Materials Project or the Crystallography Open Database and relaxing it with the learned potential PET-OMat", "space_group": "P-3m1", "cell": {"a": 2.966, "c": 14.691}, "sites": [["Li", "1a", 0, 0, 0], ["Li", "2d", "1/3", "2/3", 0.3335], ["Fe", "2d", "1/3", "2/3", 0.8331], ["Ga", "1b", 0, 0, 0.5], ["O", "2c", 0, 0, 0.2441], ["O", "2d", "1/3", "2/3", 0.0902], ["O", "2d", "1/3", "2/3", 0.5746]]}}, "notes_on_the_results": {"notes": ["Through its 6 O, Li1 shares edges with 6 Li and 6 Fe, and corners with 6 Fe. Through its 6 O, Li2 shares edges with 6 Li, 3 Fe and 3 Ga, and corners with 3 Fe and 3 Ga. Through its 6 O, Fe shares edges with 6 Li and 6 Fe, and corners with 6 Li. Through its 6 O, Ga shares edges with 6 Li and 6 Ga, and corners with 6 Li.", "Occupations of the d shells' natural orbitals, out of 1 for each spin, with U = 2.5 eV on Fe: Fe, majority 1.00 × 3, 0.99 × 2 and minority 0.28 × 2, 0.09 × 2, 0.08.", "The band gap is indirect, from A to L. The least direct gap lies at L."]}, "run_times": {"relaxation_and_ground_state": ["r²SCAN+U single point, 13 runs (spin-polarised): from 9 s (12 atoms, 98 k-points, light settings) to 34 s (12 atoms, 441 k-points) on 4 vCPUs (Intel Xeon), summing to 4.2 min.", "r²SCAN+U single point (48 atoms, 24 k-points, spin-polarised, light settings): 11 s on 16 vCPUs (AMD EPYC).", "r²SCAN+U relaxation, 2 runs (12 atoms, 128 k-points, spin-polarised): 11 s (7 steps) and 12 s (6 steps) on 16 vCPUs (Intel Xeon).", "r²SCAN+U search for the lowest filling of the orbitals (12 atoms, 25 k-points, spin-polarised, light settings): 90 s on 4 vCPUs (Intel Xeon).", "r²SCAN+U single point (12 atoms, 98 k-points, light settings): 11 s on 4 vCPUs (Intel Xeon).", "r²SCAN+U single point with band energies, 2 runs (12 atoms, 441 k-points, spin-polarised): 19 s (bands at 80 k-points) and 19 s (bands at 54 k-points) on 16 vCPUs (Intel Xeon).", "Together these used 43 vCPU-minutes."]}}